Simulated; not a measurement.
{"material": "amorphous As₃₄Ge₁₅Se₅₁", "nominal_atomic_percent": {"As": 34.0, "Ge": 15.0, "Se": 51.0}, "how_its_cells_were_made": "A learned potential (a NEP) cooled 6 melts of about 100 atoms (starting temperature 1200 K) at 0.7 K/ps, under 0.3 GPa, and another, PET-MAD, annealed them. VASP, in r²SCAN+rVV10 without spin, then relaxed each glass's atoms and volume at 0 K. The melts were cooled under a load, which was chosen to bring six trial glasses near their measured densities. So fast a quench leaves more disorder than a real glass has, and the composition may really crystallise or unmix.", "cells": 6, "density": {"method": "The volume that VASP's r²SCAN+rVV10 gave after the learned potential's quench.", "known_error": "It was about 4% under the measured density in 32 chalcogenide glasses and films.", "g_per_cm3": 4.39}, "thermal_conductivity": {"method": "Calculated by the harmonic theory of Allen and Feldman, in r²SCAN+rVV10 without spin, by our plane-wave PAW DFT code. That relaxed each cell's atoms again at its volume, to 0.003 eV/Å, and found its force constants by perturbation theory, at 300 eV and Γ. They were interpolated to 4×4×4 wavevectors, with the long-ranged forces of the Born charges. Those forces are left out in cell 5, where the filled and empty levels at that k-point, which may be a defect's, lie within 0.5 eV, and the levels there are smeared by 0.05 eV. A mode's diffusivity sums its couplings to the others by the heat flux, and we gave that sum's delta function a Gaussian's standard deviation of 0.4 to 0.42 meV, which is four spacings of the lower half of the modes. The modes have Bose–Einstein statistics, and the structure is frozen at every temperature. Anharmonicity, the long free paths of sound waves, any electrons' heat and a film's interfaces are left out.", "known_error": "It usually reads low, and it failed its check on changes. For about 35 chalcogenide glasses and films at room temperature, it gave a median of about 0.75 of the measured value, and 0.6 to 1.15 for eight in ten. Most bulk selenides read about 0.7, as did Ge₂Sb₂Te₅, the best-measured film, while one laboratory's films and two Te-rich glasses mostly read high. It followed the changes among bulk Ge–Ga–Se glasses, but among like tellurides it did worse than assuming none. Other temperatures are unchecked, and many such glasses soften or crystallise below 600 K.", "numerical_tests": "In tests on about ten chalcogenide cells, another k-point moved the value at 300 K by up to 4%, and the recommended 500 eV by about 1% at most. Leaving out the Born charges' forces lowered it by 2 to 6%. VASP's force constants, with our own sum, gave 7% more in one cell. Twice the atoms moved GeSe₂'s by −1 ± 3%.", "at_300_k_w_per_m_k": 0.15, "its_standard_error_over_the_cells": 0.006, "by_cell_at_300_k_w_per_m_k": {"1": 0.17, "2": 0.148, "3": 0.13, "4": 0.14, "5": 0.15, "6": 0.16}, "thermal_diffusivity_at_300_k_mm2_per_s": 0.111, "by_temperature_w_per_m_k": {"100 K": 0.134, "150 K": 0.143, "200 K": 0.147, "250 K": 0.149, "300 K": 0.15, "400 K": 0.151, "500 K": 0.152, "600 K": 0.152}}, "minimum_thermal_conductivity": {"method": "Cahill and Pohl's formula, for comparison, with the speeds of sound from Voigt's averages of VASP's r²SCAN+rVV10 elastic constants. For those a learned potential proposed how the ions follow a strain.", "known_error": "It reads high. For about 35 chalcogenides, the value at 300 K was a median 1.3 times the measured one, and 1.1 to 2.1 for eight in ten. Such cells' Young's moduli average about 14% under the measured ones, so the speeds are probably a little low.", "longitudinal_and_transverse_speeds_km_per_s": [2.32, 1.27], "at_300_k_w_per_m_k": 0.28, "at_high_temperature_w_per_m_k": 0.29}, "thermodynamics": {"method": "Our harmonic sums over the same r²SCAN+rVV10 modes of our DFT code, at constant volume.", "known_error": "They weren't checked against measurements. They leave out anharmonicity, expansion, the glass transition and the configurational entropy.", "heat_capacity_j_per_g_k": {"100 K": 0.22, "150 K": 0.266, "200 K": 0.288, "250 K": 0.301, "300 K": 0.308, "400 K": 0.315, "500 K": 0.319, "600 K": 0.321}, "vibrational_entropy_at_300_k_j_per_k_and_mole_of_atoms": 40.0, "zero_point_energy_mev_per_atom": 27.8}, "vibrations": {"method": "Our sums over the same harmonic r²SCAN+rVV10 modes and Allen–Feldman diffusivities of our DFT code, with the cells pooled. A participation ratio is 1 where all atoms share a mode's energy equally.", "known_error": "They weren't checked against measurements. In four cells of various glasses, VASP's wavenumbers agreed within about 5 cm⁻¹ (root mean square). So small a cell describes the lowest band poorly, and overstates a localised mode's participation ratio.", "columns": ["per cent of the modes", "their mean diffusivity in mm²/s", "per cent of the conductivity at 300 K", "their mean participation ratio at Γ", "per cent of the infrared intensity at Γ, by the Born charges of cells 1, 2, 3, 4 and 6"], "by_wavenumber_per_cm": {"0 to 20": [2.4, 0.458, 10.7, 0.32, 0.2], "20 to 40": [7.9, 0.299, 22.3, 0.46, 0.9], "40 to 60": [9.4, 0.218, 19.4, 0.45, 1.6], "60 to 80": [10.3, 0.167, 16.3, 0.45, 2.5], "80 to 100": [9.8, 0.13, 12.0, 0.46, 4.0], "100 to 120": [8.6, 0.089, 7.1, 0.39, 4.3], "120 to 140": [5.5, 0.053, 2.7, 0.3, 2.6], "140 to 160": [2.7, 0.02, 0.5, 0.16, 1.7], "160 to 180": [1.6, 0.014, 0.2, 0.07, 3.8], "180 to 200": [4.3, 0.022, 0.8, 0.1, 6.6], "200 to 220": [5.3, 0.018, 0.9, 0.11, 10.2], "220 to 240": [8.6, 0.027, 2.0, 0.16, 20.3], "240 to 260": [9.7, 0.031, 2.5, 0.2, 16.4], "260 to 280": [7.1, 0.027, 1.6, 0.15, 10.5], "280 to 300": [5.1, 0.02, 0.8, 0.1, 9.8], "300 to 320": [1.7, 0.008, 0.1, 0.05, 4.4], "320 to 340": [0.1, 0.002, 0.0, 0.05, 0.1]}}, "dielectric_response": {"method": "Perturbation theory in r²SCAN+rVV10 by our DFT code, on one shifted k-point, with the ions' part from the harmonic modes at Γ. One soft mode can dominate that part in a cell, so these are medians over cells 1, 2, 3, 4 and 6.", "known_error": "These weren't checked against measurements, and defect levels in a quenched cell's gap can inflate them. In 99 chalcogenide cells the electronic constant was a median 6% above that of a method in VASP, and the static one 9%. In cells 2, 4 and 6, the program warned that the k-points may be too few for this response.", "electronic_dielectric_constant": 8.25, "static_dielectric_constant": 11.3, "mean_born_charges_e": {"As": 0.89, "Ge": 2.35, "Se": -1.29}}, "run_times": ["r²SCAN+rVV10 relaxation, perturbation theory with a field and Allen–Feldman sums in our DFT code, 5 runs (100 atoms): 903 to 1,069 s each on 16 vCPUs (AMD EPYC).", "r²SCAN+rVV10 relaxation, perturbation theory and Allen–Feldman sums in our DFT code (100 atoms): 921 s on 16 vCPUs (AMD EPYC)."]}